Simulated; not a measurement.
{"formula": "SrZrTaIr2", "space_group": "I-4m2", "property": "orbital make-up of the electronic states", "method": {"name": "r²SCAN, with Löwdin's projections of the states", "program": "our DFT code", "known_error": "In our tests on 61 crystals, our DFT code and VASP agreed within 0.05 eV on a centre and 1 point on a share nine times in ten, but another choice of orbitals often changes a share by 10 to 60% of itself, and typically moves a centre by 0.1 eV, or by 0.3 for an early metal's d and 0.7 for a metal's p."}, "notes": ["Our DFT code projects the states on free atoms' orbitals, made orthogonal by Löwdin's method, and our own script averages over energy, so counts and shares are approximate.", "A shell's centre is the mean energy of the middle 80% of its filled states, over all its element's atoms, and its marks are the means around their 10% and 90% points. Its count includes its share of the bonds, so a formally empty shell has one too.", "Energies are from the Fermi level, and states are counted down to −12 eV, or −17 for Zr 4d and Ta 5d. A shell may have gaps between its marks, so its centre is a mean and needn't be a level. Weight in a distant band can pull a mark far out, and the centre too.", "Densities of states are of both spins, and are converged to about 5%, except beside narrow peaks and in dips. Those at the Fermi level are averaged over about 0.1 eV, so beside a steep edge they take in its tail.", "The rest of the states lies in shells that aren't named, such as most elements' outer s, or in no orbital, as between the atoms. Most metals' empty p shells aren't projected on, so their neighbours' counts and shares take in part of that weight.", "The empty d shell of Sr is projected on for the shares, and not for the counts.", "The d shell of Sr is wide enough to take in part of the neighbours' states, so its weight at the Fermi level can be too high.", "These states are calculated without spin–orbit coupling, which would split Ir 5d and Ta 5d."], "structure": {"cell": {"a": 4.529, "c": 10.759}, "sites": [["Sr", "2a", 0, 0, 0], ["Zr", "2c", 0, 0.5, 0.25], ["Ta", "2d", 0, 0.5, 0.75], ["Ir", "4e", 0, 0, 0.3768]], "relaxed_in": "r²SCAN", "starting_structure": "a calculated one from the Alexandria database"}, "values": {"filled_shells": {"Zr 4d": {"electrons_per_atom": 3.1, "centre_eV": -2.59, "lower_mark_eV": -4.4, "upper_mark_eV": -0.3}, "Ta 5d": {"electrons_per_atom": 4.0, "centre_eV": -2.4, "lower_mark_eV": -4.2, "upper_mark_eV": -0.3}, "Ir 5d": {"electrons_per_atom": 8.0, "centre_eV": -3.21, "lower_mark_eV": -4.2, "upper_mark_eV": -1.8}}, "states_at_the_fermi_level_per_eV_per_atom": 0.57, "mean_states_per_eV_per_atom_in_ranges_from_the_fermi_level": {"−1.5 to 0 eV": 0.63, "−0.3 to 0 eV": 0.75, "0 to 0.3 eV": 0.41, "0 to 1.5 eV": 0.55}, "shares_at_the_fermi_level_percent": {"Ta 5d": 32, "Zr 4d": 24, "Ir 5d": 15, "Sr 4d": 13, "the rest": 16}, "states_at_the_fermi_level_per_eV_per_atom_of_its_element": {"Sr 4d": 0.38, "Zr 4d": 0.68, "Ta 5d": 0.91, "Ir 5d": 0.21}}, "ground_state": {"method": "r²SCAN", "program": "our DFT code", "energy_above_hull_meV_per_atom": 30, "magnetic_order": "none"}, "notes_on_the_results": {"notes": ["Within 1.5 eV of the Fermi level the density of states, per eV and atom and averaged over about 0.1 eV, is highest (1.05) at the upper end of that range. Within 1.5 eV of the Fermi level it is lowest (0.30) at +0.30 eV."]}, "run_times": {"this_property": ["Our DFT code, r²SCAN single point with density of states, 2 runs (5 atoms, 9×9×9 k-mesh, 16×16×16 k-mesh for the density of states): 2.5 min each on 4 vCPUs (Intel Xeon).", "Of these, the runs added for the analysis of the shells (methods run: r²SCAN) used 10 vCPU-minutes.", "Of these, the runs added for the analysis of the Fermi level (methods run: r²SCAN) used 10 vCPU-minutes.", "A calculation may also rest on runs that weren't added for it."]}}